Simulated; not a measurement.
{"series": "O K edges: added H atoms in amorphous In–Ga–Zn oxides with Ga:Zn = 1:3", "what_changes": "In's share of the cations, and the rate of cooling where the members' names differ in it", "about": "These values are gathered from the members' own records, and the series may have further members that aren't given here. A pair of members is compared in the methods that have both. The methods disagree on it if two put it in opposite orders, each by more than any stated margin, and it's otherwise too close to tell if one is within that margin. Signs are counted likewise. A percentage is null where the mean size is within the margin. Agreement between methods doesn't show that they're right.", "quantities": [{"quantity": "the mean over a film of the change from the perfect film in the edge of a hydroxyl's O at charge +1, in eV", "methods_and_checks": ["Plane-wave PAW DFT in VASP 6.6.1, with the potentials In_d, Ga_d_GW, Zn, O and H, at 450 eV, in a periodic amorphous cell of about 72 metal atoms, made self-consistent at the one k-point (¼, ¼, ¼). Each run begins with a rough one in PBEsol, which in a charged cell gives a BRMIX warning, as it starts from neutral atoms. Every run is a single point at a structure that r²SCAN relaxed in our DFT code, in a cell that a learned potential had quenched. A defect's structure is a minimum from a search about one site. It needn't be the lowest there, nor its charge the stable one. The cell has one defect for about 100 O, and a uniform background cancels any charge. Its O are matched to the perfect film's by the least movement, which also names any vacant site, and a distance from the defect is from the nearest of that site and its H. The O K edge is the absorption of X-rays by one O's 1s electron, in the dipole approximation, as the mean of three polarisations. The cell is made self-consistent, without spin, with a whole 1s electron or half of one taken from that O and from the cell, in the meta-GGA r²SCAN or LAK. With that density held, the empty levels are found at four special k-points. A line's energy is its level, plus the cost in total energy of the whole hole in the same functional, plus one constant for each method, which puts crystalline ZnO's highest peak at 537.6 eV, the median of seven published spectra, which span 1.1 eV. Lines are Gaussians, 1 eV wide at half height, and there are no vibrations or excitations of a second electron. Everything is for 528 to 548 eV. The edge is where the cross-section first reaches 0.25 Mb, the mean energy is weighted by it, and a peak is a maximum that stands out by 3% of the highest. An initial-state shift is the depth of r²SCAN's 1s level with no hole, less the mean in the perfect cell. For that, the levels of the half of the atoms that lie furthest from the defect are aligned with the perfect cell's. The O is the hydroxyl's, or at a vacancy the one within 4 Å whose level the vacancy changes most, up or down. It's compared with the O at the same site of the perfect film. A film's spectrum would be the mean over all its O. The initial-state shifts aren't corrected for the charged defect's periodic images or background. In, Ga and Zn count as bonded to O within 2.65, 2.35 and 2.5 Å, and to H within 2.45, 2.2 and 2.25, and H to O within 1.3. At three sites in r²SCAN with a whole hole, a 3×3×3 mesh in place of the four k-points changed the cross-section by 1% on average, and moved the edge and peaks by at most 0.1 eV, though a faint peak can come or go. No larger cell was tried, and no second code has repeated a spectrum. Six measured peaks of crystalline β-Ga₂O₃, In₂O₃ and Mg(OH)₂ were compared with our nearest ones. On the scale that we had fixed beforehand, from the highest peaks of ZnO and MgO, r²SCAN's with a whole hole were 1.0 eV off on average, or 30% of the peaks' spacing, which misses our bar of 15%. That matched different peaks of MgO, so after seeing the spectra we set the scale here on ZnO alone. On it the miss is 0.5 eV (15%) with a whole hole in either functional, which is no fresh test. Half a hole does as well on the oxides, but gives no separate first peak in the hydroxide. The heights weren't checked, and we found no measured spectrum of a film like these or of a defect. Sites with no such form, which can be most of them, give no value. Two sites that lead to one form count once, and a quantity is over those that have it in all its methods. The methods share their atoms, so they can agree on a difference that is only the sample's scatter."], "members": [{"member": "In:Ga:Zn = 2:1:3, cooled at 10 K/ps", "note": "Over 29 values, with a standard error of about 0.06. In 3, the form lies over another that a wider search found at its site. In 11, the form leaves a lasting rearrangement of the film.", "r²SCAN, whole hole": 1.77, "r²SCAN, half a hole": 1.98, "LAK, whole hole": 1.87}, {"member": "In:Ga:Zn = 5:1:3, cooled at 10 K/ps", "note": "Over 25 values, with a standard error of about 0.06. In 2, the form lies over another that a wider search found at its site. In 6, the form leaves a lasting rearrangement of the film. In 2, the form relaxes to another structure in HSE06.", "r²SCAN, whole hole": 1.83, "r²SCAN, half a hole": 2.01, "LAK, whole hole": 1.94}], "agreement": {"margin": 0.09, "all methods": {"on_each_member's_sign": {"agree": 2, "disagree": 0}, "on_each_pair's_order": {"agree": 0, "disagree": 0, "too_close_to_tell": 1}}, "r²SCAN, half a hole against r²SCAN, whole hole": {"on_each_member's_sign": {"agree": 2, "disagree": 0}, "on_each_pair's_order": {"agree": 0, "disagree": 0, "too_close_to_tell": 1}, "mean_difference": 0.195, "mean_absolute_difference_as_percent_of_the_mean_size": 10.8, "mean_absolute_difference_in_changes_between_members_as_percent_of_their_mean_size": null}, "LAK, whole hole against r²SCAN, whole hole": {"on_each_member's_sign": {"agree": 2, "disagree": 0}, "on_each_pair's_order": {"agree": 0, "disagree": 0, "too_close_to_tell": 1}, "mean_difference": 0.105, "mean_absolute_difference_as_percent_of_the_mean_size": 5.8, "mean_absolute_difference_in_changes_between_members_as_percent_of_their_mean_size": null}}}, {"quantity": "the mean over a film of the change from the perfect film in the mean energy of a hydroxyl's O at charge +1, in eV", "methods_and_checks": ["Plane-wave PAW DFT in VASP 6.6.1, with the potentials In_d, Ga_d_GW, Zn, O and H, at 450 eV, in a periodic amorphous cell of about 72 metal atoms, made self-consistent at the one k-point (¼, ¼, ¼). Each run begins with a rough one in PBEsol, which in a charged cell gives a BRMIX warning, as it starts from neutral atoms. Every run is a single point at a structure that r²SCAN relaxed in our DFT code, in a cell that a learned potential had quenched. A defect's structure is a minimum from a search about one site. It needn't be the lowest there, nor its charge the stable one. The cell has one defect for about 100 O, and a uniform background cancels any charge. Its O are matched to the perfect film's by the least movement, which also names any vacant site, and a distance from the defect is from the nearest of that site and its H. The O K edge is the absorption of X-rays by one O's 1s electron, in the dipole approximation, as the mean of three polarisations. The cell is made self-consistent, without spin, with a whole 1s electron or half of one taken from that O and from the cell, in the meta-GGA r²SCAN or LAK. With that density held, the empty levels are found at four special k-points. A line's energy is its level, plus the cost in total energy of the whole hole in the same functional, plus one constant for each method, which puts crystalline ZnO's highest peak at 537.6 eV, the median of seven published spectra, which span 1.1 eV. Lines are Gaussians, 1 eV wide at half height, and there are no vibrations or excitations of a second electron. Everything is for 528 to 548 eV. The edge is where the cross-section first reaches 0.25 Mb, the mean energy is weighted by it, and a peak is a maximum that stands out by 3% of the highest. An initial-state shift is the depth of r²SCAN's 1s level with no hole, less the mean in the perfect cell. For that, the levels of the half of the atoms that lie furthest from the defect are aligned with the perfect cell's. The O is the hydroxyl's, or at a vacancy the one within 4 Å whose level the vacancy changes most, up or down. It's compared with the O at the same site of the perfect film. A film's spectrum would be the mean over all its O. The initial-state shifts aren't corrected for the charged defect's periodic images or background. In, Ga and Zn count as bonded to O within 2.65, 2.35 and 2.5 Å, and to H within 2.45, 2.2 and 2.25, and H to O within 1.3. At three sites in r²SCAN with a whole hole, a 3×3×3 mesh in place of the four k-points changed the cross-section by 1% on average, and moved the edge and peaks by at most 0.1 eV, though a faint peak can come or go. No larger cell was tried, and no second code has repeated a spectrum. Six measured peaks of crystalline β-Ga₂O₃, In₂O₃ and Mg(OH)₂ were compared with our nearest ones. On the scale that we had fixed beforehand, from the highest peaks of ZnO and MgO, r²SCAN's with a whole hole were 1.0 eV off on average, or 30% of the peaks' spacing, which misses our bar of 15%. That matched different peaks of MgO, so after seeing the spectra we set the scale here on ZnO alone. On it the miss is 0.5 eV (15%) with a whole hole in either functional, which is no fresh test. Half a hole does as well on the oxides, but gives no separate first peak in the hydroxide. The heights weren't checked, and we found no measured spectrum of a film like these or of a defect. Sites with no such form, which can be most of them, give no value. Two sites that lead to one form count once, and a quantity is over those that have it in all its methods. The methods share their atoms, so they can agree on a difference that is only the sample's scatter."], "members": [{"member": "In:Ga:Zn = 2:1:3, cooled at 10 K/ps", "note": "Over 29 values, with a standard error of about 0.05. In 3, the form lies over another that a wider search found at its site. In 11, the form leaves a lasting rearrangement of the film.", "r²SCAN, whole hole": 0.96, "r²SCAN, half a hole": 1.42, "LAK, whole hole": 0.99}, {"member": "In:Ga:Zn = 5:1:3, cooled at 10 K/ps", "note": "Over 25 values, with a standard error of about 0.05. In 2, the form lies over another that a wider search found at its site. In 6, the form leaves a lasting rearrangement of the film. In 2, the form relaxes to another structure in HSE06.", "r²SCAN, whole hole": 1.03, "r²SCAN, half a hole": 1.48, "LAK, whole hole": 1.06}], "agreement": {"margin": 0.07, "all methods": {"on_each_member's_sign": {"agree": 2, "disagree": 0}, "on_each_pair's_order": {"agree": 0, "disagree": 0, "too_close_to_tell": 1}}, "r²SCAN, half a hole against r²SCAN, whole hole": {"on_each_member's_sign": {"agree": 2, "disagree": 0}, "on_each_pair's_order": {"agree": 0, "disagree": 0, "too_close_to_tell": 1}, "mean_difference": 0.455, "mean_absolute_difference_as_percent_of_the_mean_size": 45.7, "mean_absolute_difference_in_changes_between_members_as_percent_of_their_mean_size": 14.3}, "LAK, whole hole against r²SCAN, whole hole": {"on_each_member's_sign": {"agree": 2, "disagree": 0}, "on_each_pair's_order": {"agree": 0, "disagree": 0, "too_close_to_tell": 1}, "mean_difference": 0.03, "mean_absolute_difference_as_percent_of_the_mean_size": 3.0, "mean_absolute_difference_in_changes_between_members_as_percent_of_their_mean_size": 0.0}}}, {"quantity": "the mean over a film of the edge of a hydroxyl's O at charge +1, in eV", "methods_and_checks": ["Plane-wave PAW DFT in VASP 6.6.1, with the potentials In_d, Ga_d_GW, Zn, O and H, at 450 eV, in a periodic amorphous cell of about 72 metal atoms, made self-consistent at the one k-point (¼, ¼, ¼). Each run begins with a rough one in PBEsol, which in a charged cell gives a BRMIX warning, as it starts from neutral atoms. Every run is a single point at a structure that r²SCAN relaxed in our DFT code, in a cell that a learned potential had quenched. A defect's structure is a minimum from a search about one site. It needn't be the lowest there, nor its charge the stable one. The cell has one defect for about 100 O, and a uniform background cancels any charge. Its O are matched to the perfect film's by the least movement, which also names any vacant site, and a distance from the defect is from the nearest of that site and its H. The O K edge is the absorption of X-rays by one O's 1s electron, in the dipole approximation, as the mean of three polarisations. The cell is made self-consistent, without spin, with a whole 1s electron or half of one taken from that O and from the cell, in the meta-GGA r²SCAN or LAK. With that density held, the empty levels are found at four special k-points. A line's energy is its level, plus the cost in total energy of the whole hole in the same functional, plus one constant for each method, which puts crystalline ZnO's highest peak at 537.6 eV, the median of seven published spectra, which span 1.1 eV. Lines are Gaussians, 1 eV wide at half height, and there are no vibrations or excitations of a second electron. Everything is for 528 to 548 eV. The edge is where the cross-section first reaches 0.25 Mb, the mean energy is weighted by it, and a peak is a maximum that stands out by 3% of the highest. An initial-state shift is the depth of r²SCAN's 1s level with no hole, less the mean in the perfect cell. For that, the levels of the half of the atoms that lie furthest from the defect are aligned with the perfect cell's. The O is the hydroxyl's, or at a vacancy the one within 4 Å whose level the vacancy changes most, up or down. It's compared with the O at the same site of the perfect film. A film's spectrum would be the mean over all its O. The initial-state shifts aren't corrected for the charged defect's periodic images or background. In, Ga and Zn count as bonded to O within 2.65, 2.35 and 2.5 Å, and to H within 2.45, 2.2 and 2.25, and H to O within 1.3. At three sites in r²SCAN with a whole hole, a 3×3×3 mesh in place of the four k-points changed the cross-section by 1% on average, and moved the edge and peaks by at most 0.1 eV, though a faint peak can come or go. No larger cell was tried, and no second code has repeated a spectrum. Six measured peaks of crystalline β-Ga₂O₃, In₂O₃ and Mg(OH)₂ were compared with our nearest ones. On the scale that we had fixed beforehand, from the highest peaks of ZnO and MgO, r²SCAN's with a whole hole were 1.0 eV off on average, or 30% of the peaks' spacing, which misses our bar of 15%. That matched different peaks of MgO, so after seeing the spectra we set the scale here on ZnO alone. On it the miss is 0.5 eV (15%) with a whole hole in either functional, which is no fresh test. Half a hole does as well on the oxides, but gives no separate first peak in the hydroxide. The heights weren't checked, and we found no measured spectrum of a film like these or of a defect. Sites with no such form, which can be most of them, give no value. Two sites that lead to one form count once, and a quantity is over those that have it in all its methods. The methods share their atoms, so they can agree on a difference that is only the sample's scatter."], "members": [{"member": "In:Ga:Zn = 2:1:3, cooled at 10 K/ps", "note": "Over 29 values, with a standard error of about 0.07. In 3, the form lies over another that a wider search found at its site. In 11, the form leaves a lasting rearrangement of the film.", "r²SCAN, whole hole": 533.43, "r²SCAN, half a hole": 533.48, "LAK, whole hole": 533.45}, {"member": "In:Ga:Zn = 5:1:3, cooled at 10 K/ps", "note": "Over 25 values, with a standard error of about 0.09. In 2, the form lies over another that a wider search found at its site. In 6, the form leaves a lasting rearrangement of the film. In 2, the form relaxes to another structure in HSE06.", "r²SCAN, whole hole": 533.28, "r²SCAN, half a hole": 533.29, "LAK, whole hole": 533.34}], "agreement": {"margin": 0.13, "all methods": {"on_each_member's_sign": {"agree": 2, "disagree": 0}, "on_each_pair's_order": {"agree": 0, "disagree": 0, "too_close_to_tell": 1}}, "r²SCAN, half a hole against r²SCAN, whole hole": {"on_each_member's_sign": {"agree": 2, "disagree": 0}, "on_each_pair's_order": {"agree": 1, "disagree": 0}, "mean_difference": 0.03, "mean_absolute_difference_as_percent_of_the_mean_size": 0.0, "mean_absolute_difference_in_changes_between_members_as_percent_of_their_mean_size": 26.7}, "LAK, whole hole against r²SCAN, whole hole": {"on_each_member's_sign": {"agree": 2, "disagree": 0}, "on_each_pair's_order": {"agree": 0, "disagree": 0, "too_close_to_tell": 1}, "mean_difference": 0.04, "mean_absolute_difference_as_percent_of_the_mean_size": 0.0, "mean_absolute_difference_in_changes_between_members_as_percent_of_their_mean_size": 26.7}}}, {"quantity": "the mean over a film of the mean energy of a hydroxyl's O at charge +1, in eV", "methods_and_checks": ["Plane-wave PAW DFT in VASP 6.6.1, with the potentials In_d, Ga_d_GW, Zn, O and H, at 450 eV, in a periodic amorphous cell of about 72 metal atoms, made self-consistent at the one k-point (¼, ¼, ¼). Each run begins with a rough one in PBEsol, which in a charged cell gives a BRMIX warning, as it starts from neutral atoms. Every run is a single point at a structure that r²SCAN relaxed in our DFT code, in a cell that a learned potential had quenched. A defect's structure is a minimum from a search about one site. It needn't be the lowest there, nor its charge the stable one. The cell has one defect for about 100 O, and a uniform background cancels any charge. Its O are matched to the perfect film's by the least movement, which also names any vacant site, and a distance from the defect is from the nearest of that site and its H. The O K edge is the absorption of X-rays by one O's 1s electron, in the dipole approximation, as the mean of three polarisations. The cell is made self-consistent, without spin, with a whole 1s electron or half of one taken from that O and from the cell, in the meta-GGA r²SCAN or LAK. With that density held, the empty levels are found at four special k-points. A line's energy is its level, plus the cost in total energy of the whole hole in the same functional, plus one constant for each method, which puts crystalline ZnO's highest peak at 537.6 eV, the median of seven published spectra, which span 1.1 eV. Lines are Gaussians, 1 eV wide at half height, and there are no vibrations or excitations of a second electron. Everything is for 528 to 548 eV. The edge is where the cross-section first reaches 0.25 Mb, the mean energy is weighted by it, and a peak is a maximum that stands out by 3% of the highest. An initial-state shift is the depth of r²SCAN's 1s level with no hole, less the mean in the perfect cell. For that, the levels of the half of the atoms that lie furthest from the defect are aligned with the perfect cell's. The O is the hydroxyl's, or at a vacancy the one within 4 Å whose level the vacancy changes most, up or down. It's compared with the O at the same site of the perfect film. A film's spectrum would be the mean over all its O. The initial-state shifts aren't corrected for the charged defect's periodic images or background. In, Ga and Zn count as bonded to O within 2.65, 2.35 and 2.5 Å, and to H within 2.45, 2.2 and 2.25, and H to O within 1.3. At three sites in r²SCAN with a whole hole, a 3×3×3 mesh in place of the four k-points changed the cross-section by 1% on average, and moved the edge and peaks by at most 0.1 eV, though a faint peak can come or go. No larger cell was tried, and no second code has repeated a spectrum. Six measured peaks of crystalline β-Ga₂O₃, In₂O₃ and Mg(OH)₂ were compared with our nearest ones. On the scale that we had fixed beforehand, from the highest peaks of ZnO and MgO, r²SCAN's with a whole hole were 1.0 eV off on average, or 30% of the peaks' spacing, which misses our bar of 15%. That matched different peaks of MgO, so after seeing the spectra we set the scale here on ZnO alone. On it the miss is 0.5 eV (15%) with a whole hole in either functional, which is no fresh test. Half a hole does as well on the oxides, but gives no separate first peak in the hydroxide. The heights weren't checked, and we found no measured spectrum of a film like these or of a defect. Sites with no such form, which can be most of them, give no value. Two sites that lead to one form count once, and a quantity is over those that have it in all its methods. The methods share their atoms, so they can agree on a difference that is only the sample's scatter."], "members": [{"member": "In:Ga:Zn = 2:1:3, cooled at 10 K/ps", "note": "Over 29 values, with a standard error of about 0.05. In 3, the form lies over another that a wider search found at its site. In 11, the form leaves a lasting rearrangement of the film.", "r²SCAN, whole hole": 539.36, "r²SCAN, half a hole": 540.02, "LAK, whole hole": 539.36}, {"member": "In:Ga:Zn = 5:1:3, cooled at 10 K/ps", "note": "Over 25 values, with a standard error of about 0.05. In 2, the form lies over another that a wider search found at its site. In 6, the form leaves a lasting rearrangement of the film. In 2, the form relaxes to another structure in HSE06.", "r²SCAN, whole hole": 539.34, "r²SCAN, half a hole": 539.95, "LAK, whole hole": 539.34}], "agreement": {"margin": 0.07, "all methods": {"on_each_member's_sign": {"agree": 2, "disagree": 0}, "on_each_pair's_order": {"agree": 0, "disagree": 0, "too_close_to_tell": 1}}, "r²SCAN, half a hole against r²SCAN, whole hole": {"on_each_member's_sign": {"agree": 2, "disagree": 0}, "on_each_pair's_order": {"agree": 0, "disagree": 0, "too_close_to_tell": 1}, "mean_difference": 0.635, "mean_absolute_difference_as_percent_of_the_mean_size": 0.1, "mean_absolute_difference_in_changes_between_members_as_percent_of_their_mean_size": null}, "LAK, whole hole against r²SCAN, whole hole": {"on_each_member's_sign": {"agree": 2, "disagree": 0}, "on_each_pair's_order": {"agree": 0, "disagree": 0, "too_close_to_tell": 1}, "mean_difference": 0.0, "mean_absolute_difference_as_percent_of_the_mean_size": 0.0, "mean_absolute_difference_in_changes_between_members_as_percent_of_their_mean_size": null}}}]}